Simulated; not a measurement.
{"formula": "HfP2O6F2", "space_group": "P-3m1", "property": "dielectric response", "method": {"name": "r²SCAN perturbation theory for the field, and r²SCAN+rVV10 finite displacements for the vibrations, at 0 K", "program": "dft", "known_error": "In our tests against measurements, in r²SCAN, electronic permittivities under 5, in transition metals' compounds, were typically 10% off (4 crystals), and static ones under 20 were 4% off (85, mostly measured at room temperature)."}, "notes": ["The indices and the reflectance, at normal incidence, hold well below the gap and above the vibrations, and the polarisability is by Clausius and Mossotti's relation. A single permittivity is a mean over directions, and the single index and the reflectance follow from the mean electronic permittivity. The principal indices are listed lowest first, and the birefringence is their spread.", "Tensors have x along a and y in the plane of a and b, and a Born tensor is that of the atom at its site's listed position, with a row for each direction of the field.", "The listed frequencies are harmonic, at Γ and transverse, with each degenerate set given once. Stability away from Γ wasn't calculated.", "The values leave out spin–orbit coupling.", "The remaining notes are on the crystal's structure and ground state.", "The gap in r²SCAN+rVV10 is typically 20 to 30% too narrow, by our tests."], "caution": "Some of these results are doubtful; see the notes after them.", "values": {"static_permittivity": 6.7, "electronic_permittivity": 2.64, "ionic_permittivity": 4.06, "refractive_index": 1.62, "principal_refractive_indices": [1.539, 1.666, 1.666], "birefringence": 0.126, "reflectance_below_the_gap": 0.057, "electronic_polarisability_Å3_per_formula_unit": 12.3, "static_permittivity_tensor": [[7.84, 0, 0], [0, 7.84, 0], [0, 0, 4.42]], "electronic_permittivity_tensor": [[2.77, 0, 0], [0, 2.77, 0], [0, 0, 2.37]], "born_charges_e": [{"site": "Hf", "mean": 5.45, "tensor": [[5.98, 0, 0], [0, 5.98, 0], [0, 0, 4.39]]}, {"site": "P", "mean": 4.09, "tensor": [[4.44, 0, 0], [0, 4.44, 0], [0, 0, 3.37]]}, {"site": "O", "mean": -1.95, "tensor": [[-2.82, 0.98, -0.91], [0.98, -1.69, 0.53], [-0.7, 0.4, -1.33]]}, {"site": "F", "mean": -0.97, "tensor": [[-0.67, 0, 0], [0, -0.67, 0], [0, 0, -1.57]]}], "infrared_active_frequencies_cm-1": [171, 210, 260, 369, 475, 580, 896, 1093, 1114], "permittivity_that_each_adds": [0.01, 2.54, 0.36, 0.18, 0.16, 0.01, 0.08, 0.08, 0.63], "other_optical_frequencies_cm-1": [8, 64, 170, 207, 254, 403, 516, 583, 897, 1122, 1165], "highest_polar_longitudinal_frequency_cm-1": 1298}, "structure": {"cell": {"a": 5.431, "c": 5.721}, "sites": [["Hf", "1a", 0, 0, 0], ["P", "2d", "1/3", "2/3", 0.275], ["O", "6i", 0.1788, 0.8212, 0.2051], ["F", "2d", "1/3", "2/3", 0.5457]], "relaxed_in": "r²SCAN+rVV10", "starting_structure": "a calculated one, made by putting other elements into a structure from the Materials Project or the Crystallography Open Database and relaxing it with the learned potential PET-OMat"}, "ground_state": {"method": "r²SCAN+rVV10", "program": "dft", "energy_above_hull_meV_per_atom": 0, "magnetic_order": "none"}, "notes_on_the_results": {"notes": ["Of the 4.06 that the ions add to the mean permittivity, 2.54 comes from the vibration at 210 cm⁻¹ (kinetic energy 48% Hf, 28% O and 19% F), 0.63 from that at 1114 cm⁻¹ (60% O and 40% P) and 0.36 from that at 260 cm⁻¹ (52% Hf, 23% O, 13% F and 12% P). The polar vibrations' mean frequency, weighted by what each adds and taken over inverse squares, is 248 cm⁻¹.", "The lowest optical vibration's kinetic energy is 79% O and 14% F, and the highest one's 90% O.", "The lowest frequency is too near zero to tell whether the crystal would distort, since for such a vibration a real one under 20 cm⁻¹ can't be told from an imaginary one.", "The structure's symmetry forbids piezoelectricity."]}, "run_times": {"this_property": ["r²SCAN+rVV10 finite-difference Γ-point phonons with their ground state (11 atoms, 72 k-points): 26 s on 16 vCPUs (AMD EPYC).", "r²SCAN DFPT permittivity and Born charges with their ground state (11 atoms, 72 k-points, further k-points of its own for the field's response): 12 s on 16 vCPUs (AMD EPYC).", "Together these used 10 vCPU-minutes."]}}